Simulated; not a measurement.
{"series": "The resistance of grain boundaries in Au (fcc): the misorientation of the (310) twin, on other planes through [001]", "what_changes": "the plane's inclination to (310). A member keeps its usual name, which may be another description of the same boundary.", "about": "These values are gathered from the members' own records, and the series may have further members that aren't given here. A pair of members is compared in the methods that have both. The methods disagree on it if two put it in opposite orders, each by more than any stated margin, and it's otherwise too close to tell if one is within that margin. Signs are counted likewise. A percentage is null where the mean size is within the margin. Agreement between methods doesn't show that they're right.", "quantities": [{"quantity": "the specific resistance at 300 K, in fΩ m²", "methods_and_checks": ["Landauer transmission from plane-wave DFT, in r²SCAN, PBEsol, LAK (the meta-GGA of Lebeda, Aschebrock and Kümmel) and PBEsol+SOC (with spin–orbit coupling), across one flat, ordered boundary that r²SCAN relaxed from potentials' proposals. The resistance leaves out the perfect crystals' ballistic one. This method missed its lab check. As a share of what measured polycrystals show for each boundary crossed, which is itself uncertain by up to twofold, the median resistance of clean coincidence boundaries was about 90% in Al, 20% in Cu and 20% in Ni. Against less certain measurements it was about 50% in Au and 80% in Mo. Aluminium's coherent twin resisted 9 times as much as in its one measurement, in each of two programs. Earlier studies by this method missed too, as real boundaries in bulk metals resisted more than the calculated ones."], "members": [{"member": "Σ5 (310)[001] symmetric tilt boundary, at 0.0°", "r²SCAN": 0.211, "PBEsol": 0.233, "LAK": 0.19, "PBEsol+SOC": 0.265}, {"member": "Σ5 (430)/(100)[001] asymmetric tilt boundary, at 18.4°", "r²SCAN": 0.279, "PBEsol": 0.296, "LAK": 0.26, "PBEsol+SOC": 0.322}, {"member": "Σ5 (210)[001] symmetric tilt boundary, at 45.0°", "r²SCAN": 0.259, "PBEsol": 0.28, "LAK": 0.24, "PBEsol+SOC": 0.316}], "agreement": {"margin": 0.02, "all methods": {"on_each_member's_sign": {"agree": 3, "disagree": 0}, "on_each_pair's_order": {"agree": 2, "disagree": 0, "too_close_to_tell": 1}}, "PBEsol against r²SCAN": {"on_each_member's_sign": {"agree": 3, "disagree": 0}, "on_each_pair's_order": {"agree": 2, "disagree": 0, "too_close_to_tell": 1}, "mean_difference": 0.02, "mean_absolute_difference_as_percent_of_the_mean_size": 8.0, "mean_absolute_difference_in_changes_between_members_as_percent_of_their_mean_size": 7.4}, "LAK against r²SCAN": {"on_each_member's_sign": {"agree": 3, "disagree": 0}, "on_each_pair's_order": {"agree": 2, "disagree": 0, "too_close_to_tell": 1}, "mean_difference": -0.0197, "mean_absolute_difference_as_percent_of_the_mean_size": 7.9, "mean_absolute_difference_in_changes_between_members_as_percent_of_their_mean_size": 2.9}, "PBEsol+SOC against r²SCAN": {"on_each_member's_sign": {"agree": 3, "disagree": 0}, "on_each_pair's_order": {"agree": 2, "disagree": 0, "too_close_to_tell": 1}, "mean_difference": 0.0513, "mean_absolute_difference_as_percent_of_the_mean_size": 20.6, "mean_absolute_difference_in_changes_between_members_as_percent_of_their_mean_size": 20.6}}}]}